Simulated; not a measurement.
{"formula": "SrPdZn", "space_group": "Pnma", "property": "electron–phonon coupling and superconductivity", "method": {"name": "Harmonic phonons and their coupling to the electrons by linear response in r²SCAN, without spin–orbit coupling, and then the isotropic Eliashberg equations, with an assumed μ* of 0.13, the conventional value (arXiv:cond-mat/9604124), which we take at the phonons' root mean square energy", "program": "dft", "known_error": "In our tests on 39 superconductors it gave 0.3 to 5.5 times the measured transition temperature, and typically 1.3 times, on 20 its λ was typically 1.5 times the value inferred from experiment, and a few metals that hardly superconduct, or don't, got transitions of up to 12 K."}, "notes": ["The mesh of phonons stands for a supercell 12 Å wide. The electrons' smearing of 0.4 eV, with which the phonons were calculated, can hide a weak charge-density wave. For the sums over the Fermi surface, the phonons and their coupling were interpolated onto a much denser mesh.", "A transition temperature of zero means that none was found down to 0.1 K."], "caution": "Some of these results are doubtful; see the notes after them.", "structure": {"cell": {"a": 7.509, "b": 4.557, "c": 7.791}, "sites": [["Sr", "4c", 0.0087, 0.25, 0.1961], ["Pd", "4c", 0.3081, 0.25, 0.9074], ["Zn", "4c", 0.1722, 0.25, 0.5828]], "relaxed_in": "r²SCAN", "starting_structure": "a calculated one from the Materials Cloud three-dimensional crystals database, as copied in the data set Massive Atomic Diversity"}, "values": {"electron_phonon_coupling_lambda": 0.26, "lambda_by_the_element_that_moves": {"Sr": 0.08, "Pd": 0.1, "Zn": 0.08}, "three_lowest_branches_share_of_lambda_percent": 19, "most_strongly_coupled_share_of_the_zone_that_gives_half_of_lambda_percent": 47, "superconducting_temperature_K": 0.0, "superconducting_temperature_at_other_mu_star_K": {"0.10": 0, "0.16": 0}, "superconducting_temperature_anisotropic_K": 0.0, "sommerfeld_coefficient_with_phonon_enhancement_mJ_per_K2_per_mol_of_formula_units": 3.3, "states_of_both_spins_at_fermi_level_per_eV_per_atom": 0.37, "plasma_energy_eV": 4.3, "root_mean_square_fermi_speed_1e6_m_per_s": 0.65, "coupling_weighted_logarithmic_mean_phonon_energy_meV": 11, "coupling_weighted_root_mean_square_phonon_energy_meV": 12, "lambda_times_mean_square_phonon_energy_meV2": 40, "phonon_energy_below_which_half_of_lambda_lies_meV": 11, "highest_phonon_energy_meV": 21}, "ground_state": {"method": "r²SCAN", "program": "dft", "energy_above_hull_meV_per_atom": 0, "magnetic_order": "none"}, "notes_on_the_results": {"notes": ["With an eighth of the points on the mesh for the Fermi surface, λ comes out within 1%. The full mesh's density of states is within 3% of the converged one. The phonons' own mesh wasn't refined. At q = (0, 0, 0.5), q = (0, 0.5, 0.5), q = (0.5, 0, 0.5) and q = (0.5, 0.5, 0.5) in the reciprocal axes of the cell that is given, where a distortion would double the primitive cell, the phonons are merely interpolated, so an instability there could be missed."]}, "run_times": {"this_property": ["r²SCAN single point, 2 runs (12 atoms): 8 s (45 k-points) and 39 s (320 k-points) on 4 vCPUs (Intel Xeon).", "r²SCAN relaxation (12 atoms, 160 k-points, 5 steps): 13 s on 16 vCPUs (Intel Xeon).", "r²SCAN DFPT electron–phonon coupling with its ground state, Boltzmann resistivity and Eliashberg equations (12 atoms, 216 k-points, 8-point q-mesh, 4,096-point fine k- and q-mesh): 87 min on 60 vCPUs (Intel Xeon).", "Together these used 87 vCPU-hours."]}}